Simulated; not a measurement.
{"formula": "ScZr7", "space_group": "Fm-3m", "property": "orbital make-up of the electronic states", "method": {"name": "r²SCAN, with Löwdin's projections of the states", "program": "our DFT code", "known_error": "In our tests on 61 crystals, our DFT code and VASP agreed within 0.05 eV on a centre and 1 point on a share nine times in ten, but another choice of orbitals often changes a share by 10 to 60% of itself, and typically moves a centre by 0.1 eV, or by 0.3 for an early metal's d and 0.7 for a metal's p."}, "notes": ["Our DFT code projects the states on free atoms' orbitals, made orthogonal by Löwdin's method, and our own script averages over energy, so counts and shares are approximate.", "A shell's centre is the mean energy of the middle 80% of its filled states, over all its element's atoms, and its marks are the means around their 10% and 90% points. Its count includes its share of the bonds, so a formally empty shell has one too.", "Energies are from the Fermi level, and states are counted down to −17 eV. A shell may have gaps between its marks, so its centre is a mean and needn't be a level. Weight in a distant band can pull a mark far out, and the centre too.", "Densities of states are of both spins, and are converged to about 5%, except beside narrow peaks and in dips. Those at the Fermi level are averaged over about 0.1 eV, so beside a steep edge they take in its tail.", "The rest of the states lies in shells that aren't named, such as most elements' outer s, or in no orbital, as between the atoms. Most metals' empty p shells aren't projected on, so their neighbours' counts and shares take in part of that weight.", "The d shell of Sc is wide enough to take in part of the neighbours' states, so its weight in the filled states and at the Fermi level can be too high."], "values": {"filled_shells": {"Sc 3d": {"electrons_per_atom": 1.8, "centre_eV": -1.21, "lower_mark_eV": -2.5, "upper_mark_eV": -0.2}, "Zr 4d": {"electrons_per_atom": 3.1, "centre_eV": -1.34, "lower_mark_eV": -2.6, "upper_mark_eV": -0.2}}, "states_at_the_fermi_level_per_eV_per_atom": 1.43, "mean_states_per_eV_per_atom_in_ranges_from_the_fermi_level": {"−1.5 to 0 eV": 1.24, "−0.3 to 0 eV": 1.46, "0 to 0.3 eV": 1.42, "0 to 1.5 eV": 1.35}, "shares_at_the_fermi_level_percent": {"Zr 4d": 77, "Sc 3d": 7, "the rest": 16}, "states_at_the_fermi_level_per_eV_per_atom_of_its_element": {"Sc 3d": 0.82, "Zr 4d": 1.25}}, "structure": {"cell": {"a": 9.078}, "sites": [["Sc", "4a", 0, 0, 0], ["Zr", "4b", 0.5, 0.5, 0.5], ["Zr", "24d", 0, 0.25, 0.25]], "relaxed_in": "r²SCAN", "starting_structure": "a calculated one from the Alexandria database"}, "ground_state": {"method": "r²SCAN", "program": "our DFT code", "energy_above_hull_meV_per_atom": 88, "magnetic_order": "none"}, "notes_on_the_results": {"notes": ["Within 1.5 eV of the Fermi level the density of states, per eV and atom and averaged over about 0.1 eV, is highest (1.54) at +0.40 eV. Within 1.5 eV of the Fermi level it is lowest (0.98) at −0.90 eV.", "The remaining notes are on the crystal's structure and ground state.", "Another structure of this formula, one from Alexandria in space group Immm, lies 62 meV per atom below the crystal."]}, "run_times": {"this_property": ["Our DFT code, r²SCAN single point with density of states (8 atoms, 7×7×7 k-mesh, 13×13×13 k-mesh for the density of states): 35 s on 4 vCPUs (Intel Xeon)."]}}